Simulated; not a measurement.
{"formula": "CrV2Te6", "space_group": "C2/m", "property": "band gap", "method": {"name": "HSE06, without phonons or spin–orbit coupling", "program": "dft", "known_error": "In our tests HSE06 left no gap in two magnets that are measured to have one of about 1 eV or more."}, "notes": ["The calculation keeps the crystal's symmetry, so it could miss a gap that needs orbitals or charges to order, or atoms to pair.", "The remaining notes are on the crystal's structure and ground state.", "r²SCAN+rVV10 can give a metal moments that are too large, or that the real one lacks, and can choose the wrong order."], "caution": "Some of these results are doubtful; see the notes after them.", "values": {"band_gap_eV": 0.0}, "structure": {"cell": {"a": 17.165, "b": 3.655, "c": 7.945, "beta": 107.15}, "sites": [["V", "4i", 0.3238, 0, 0.6469], ["Cr", "2a", 0, 0, 0], ["Te", "4i", 0.1649, 0, 0.0932], ["Te", "4i", 0.1626, 0, 0.5935], ["Te", "4i", 0.5072, 0, 0.2519]], "relaxed_in": "r²SCAN+rVV10", "starting_structure": "a guess, made by putting other elements into a known structure and scaling its cell"}, "ground_state": {"method": "r²SCAN+rVV10", "program": "dft", "energy_above_hull_meV_per_atom": 79, "band_gap_eV": 0.0, "band_gap_with_spin_orbit_eV": 0.0, "magnetic_order": "ferromagnetic", "kind_of_order_is_decided_in_this_method": false}, "notes_on_the_results": {"notes": ["Neither spin has a gap at the Fermi level in HSE06.", "HSE06's state is the lower of two that were found with the d or f orbitals filled differently, by 4 meV per atom.", "The remaining notes are on the crystal's structure and ground state.", "The crystal's relaxation moved far from the starting structure.", "Another structure of this formula, one from OQMD in space group C2/m too but with its atoms arranged differently, lies 12 meV per atom below the crystal.", "The magnetic order is undecided, since the lowest states are too close to rank with confidence."]}, "run_times": {"this_property": ["HSE06 single point with band energies, 2 runs (9 atoms, 80 k-points, bands at 11 k-points, spin-polarised): 3.0 to 6.0 min each on 16 vCPUs (Intel Xeon).", "PBEsol+U single point, 6 runs (9 atoms, 15 k-points, spin-polarised): 7 to 13 s each on 4 vCPUs (Intel Xeon), summing to 58 s.", "PBEsol+U search for the lowest filling of the orbitals (9 atoms, 15 k-points, spin-polarised, light settings): 4.3 min on 4 vCPUs (Intel Xeon).", "Together these used 2.8 vCPU-hours."]}}